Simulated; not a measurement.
{"formula": "Rb3GdI6", "space_group": "C2", "property": "magnetic ground state among collinear orders", "method": {"name": "r²SCAN+rVV10", "program": "dft", "known_error": "On compounds whose moments are Gd's in our tests, it told rightly whether a magnet has a net moment or is an antiferromagnet in 74 of 88, and gave a net moment to 14 of the 68 antiferromagnets. Its competing phases and elements may have used any of our builds. Put on one zero, their energies agreed within 0.13 meV per atom in nine of ten, but about one magnetic run in fifty ended in another state."}, "notes": ["The moments are spins alone, and a site's is that within a sphere whose radius is about 0.4 of its atom's shortest bond.", "The values with spin–orbit coupling rest on a further run, with no atom moved and the spins started along c. All the others leave it out.", "The gap of a halide in r²SCAN+rVV10 is typically 25 to 35% too narrow, by our tests.", "With spin–orbit coupling a gap in r²SCAN+rVV10 is usually too narrow, so it needn't be nearer the real one than the gap without."], "caution": "Some of these results are doubtful; see the notes after them.", "values": {"magnetic_order": "ferromagnetic", "kind_of_order_is_decided_in_this_method": false, "net_moment_μB_per_formula_unit": 7.0, "magnetisation_T": 0.16, "site_moments_μB": {"Gd": 7.01}, "with_spin_orbit": {"sizes_of_spin_moments_μB": {"Gd": 6.98}, "net_spin_moment_μB_per_formula_unit": 6.98}, "without_it_on_the_same_k_points": {"sizes_of_spin_moments_μB": {"Gd": 7.01}, "net_spin_moment_μB_per_formula_unit": 7.0}}, "structure": {"cell": {"a": 8.863, "b": 14.836, "c": 8.378, "beta": 111.33}, "sites": [["Rb", "2a", 0, 0, 0], ["Rb", "2a", 0, 0.324, 0], ["Rb", "2b", 0, 0.8481, 0.5], ["Gd", "2a", 0, 0.6598, 0], ["I", "4c", 0.1973, 0.6596, 0.7657], ["I", "4c", 0.2243, 0.8049, 0.2272], ["I", "4c", 0.2244, 0.5163, 0.2326]], "relaxed_in": "r²SCAN+rVV10", "starting_structure": "a calculated one, made by putting other elements into a structure from the Materials Project or the Crystallography Open Database and relaxing it with the learned potential PET-OMat"}, "ground_state": {"method": "r²SCAN+rVV10", "program": "dft", "energy_above_hull_meV_per_atom": 56}, "notes_on_the_results": {"notes": ["Another structure of this formula, one from our own calculations in space group P-31c, lies 13 meV per atom below the crystal.", "The magnetic order is undecided, since the lowest states are too close to rank with confidence. One of them has opposed spins and no net moment, and the values are for another. The spins lie 8.4 Å or more apart and hardly couple, so they would be paramagnetic at all but the lowest temperatures.", "This is the lowest state found from six collinear starts. With the full k-points, and relaxed only where that promised a gain, the best other state, in which the share of Gd–Gd pairs that are opposed is all at 8.38 Å and all at 8.64 Å, lies within 0.1 meV per Gd of it."]}}